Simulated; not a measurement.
{"formula": "Ce5NdN6", "space_group": "C2/m", "property": "magnetic ground state among collinear orders", "method": {"name": "r²SCAN", "program": "our DFT code", "known_error": "On compounds of Ce, Yb and the actinides in our tests, it told rightly whether a magnet has a net moment or is an antiferromagnet in 29 of 41, and gave moments to 30 of 43 that have no magnetic order. Its competing phases and elements may have used any of our builds. Put on one zero, their energies agreed within 0.13 meV per atom in nine of ten, but about one magnetic run in fifty ended in another state."}, "notes": ["The moments are spins alone, and a site's is that within a sphere whose radius is about 0.4 of its atom's shortest bond.", "A label such as Ce1 counts that element's sites, in the structure's order.", "The polarisation is averaged over about 0.1 eV.", "Nd is calculated as trivalent, with its 4f electrons held in the core, so their moment and levels are left out. Its PAW file is pslibrary's, regenerated with an added f projector that was set by agreement with VASP.", "r²SCAN leaves the 4f electron of trivalent Ce at the Fermi level, which can make an insulator a metal. A partly filled 4f shell has several states in r²SCAN, and a calculation can end in one that is up to 0.1 eV per atom above the lowest.", "r²SCAN can give a metal moments that are too large, or that the real one lacks, and can choose the wrong order.", "The moment on Ce is the spin alone, without the orbital moment, which opposes the spin and is usually larger."], "caution": "Some of these results are doubtful; see the notes after them.", "structure": {"cell": {"a": 6.232, "b": 10.791, "c": 6.232, "beta": 109.48}, "sites": [["Ce", "2a", 0, 0, 0], ["Ce", "4g", 0, 0.3334, 0], ["Ce", "4h", 0, 0.1667, 0.5], ["Nd", "2d", 0, 0.5, 0.5], ["N", "4i", 0.2447, 0, 0.754], ["N", "8j", 0.2452, 0.17, 0.2459]], "relaxed_in": "r²SCAN", "starting_structure": "a calculated one from the Alexandria database"}, "values": {"magnetic_order_without_the_4f_moments_of_Nd": "ferromagnetic", "kind_of_order_is_decided_in_this_method": false, "net_moment_without_the_4f_moments_of_Nd_μB_per_formula_unit": 3.25, "magnetisation_without_the_4f_moments_of_Nd_T": 0.19, "site_moments_without_the_4f_moments_of_Nd_μB": {"Ce1": 0.55, "Ce2": 0.54, "Ce3": 0.59, "N1": -0.04, "N2": -0.04}, "spin_polarisation_at_fermi_level_percent_without_the_4f_moments_of_Nd": 69, "list_of_orders": [{"order": "parallel spins", "energy_meV_per_magnetic_atom": 0}, {"order": "spins opposed in none of the Ce2–Ce2 pairs at 3.60 Å, none of the Ce3–Ce3 pairs at 3.60 Å, half of the Ce1–Ce3 pairs at 3.60 Å, half at 5.09 Å and half of the Ce2–Ce3 pairs at 5.09 Å", "energy_meV_per_magnetic_atom": 1.3}, {"order": "spins opposed in 2/3 of the Ce2–Ce2 pairs at 3.60 Å, 1/3 of the Ce3–Ce3 pairs at 3.60 Å, none of the Ce1–Ce3 pairs at 3.60 Å, half at 5.09 Å and half of the Ce2–Ce3 pairs at 5.09 Å", "energy_meV_per_magnetic_atom": 1.9}, {"order": "spins opposed in 2/3 of the Ce2–Ce2 pairs at 3.60 Å, 2/3 of the Ce3–Ce3 pairs at 3.60 Å, half of the Ce1–Ce3 pairs at 3.60 Å, all at 5.09 Å and all of the Ce2–Ce3 pairs at 5.09 Å", "energy_meV_per_magnetic_atom": 7.6}]}, "ground_state": {"method": "r²SCAN", "program": "our DFT code", "energy_above_hull_meV_per_atom": 2}, "notes_on_the_results": {"notes": ["By their coarse meshes of k-points, the list's energies can be several meV off.", "The magnetic order is undecided, since the lowest states are too close to rank with confidence. One of them has opposed spins and no net moment, and the values are for another. The pairs that N bridges at over 140° are Ce–N–Ce at 5.09 Å (178°).", "This is the lowest state found from 27 collinear starts. The list's distances and energies, per Ce, are from rougher runs with fewer k-points, on the structure relaxed from parallel spins. With the two compared states relaxed and with the full k-points, the best other state lies 0.2 meV per Ce higher. The list leaves out further states, from +5.3 up."]}}